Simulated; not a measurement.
{"formula": "Al3O3N", "space_group": "R-3m", "property": "point defect", "of": {"defect": "O vacancy"}, "method": {"name": "DD-RSH-CAM supercell at one k-point, with the atoms held where r²SCAN left them after a search in PBEsol, and corrected for its size", "program": "VASP 6.6.1, with our DFT code for the band gap and the permittivities, and pydefect 0.10.1 for the correction", "known_error": "Seven anion vacancies' levels were 0.2 eV from measured ones on average."}, "notes": ["Charges from +2 to −2 were calculated, in a supercell of 84 atoms whose images lie 9.8 Å apart. There, at one mean-value k-point, away from Γ, VASP relaxed eleven defect structures with PBEsol, and then, with r²SCAN, the best at each charge that the defect held. A relaxation stops, often at its first step in the second functional, once it is predicted to gain under 4 meV more in the first or 8 meV in the second, and that gain is counted. One that runs out of steps may have up to 50 meV left. The size correction (after Kumagai and Oba) uses a static permittivity of 9.6 to 10.2 by axis.", "In our tests on nine oxides of Zn, Cd or main-group metals, DD-RSH-CAM's gap was always wider than the measured one, by 0.7 eV on average. So this gap may be too wide, and levels may lie nearer one edge or both than is given.", "The remaining notes are on the crystal's structure and ground state.", "The gap in r²SCAN is typically 20 to 30% too narrow, by our tests."], "caution": "Some of these results are doubtful; see the notes after them.", "values": {"host_band_gap_eV": 7.31, "stable_charges": [2, 1, 0, -1, -2], "transition_levels": [{"charges": "+2/+1", "above_valence_band_eV": 3.19, "below_conduction_band_eV": 4.13}, {"charges": "+1/0", "above_valence_band_eV": 3.47, "below_conduction_band_eV": 3.84}, {"charges": "0/-1", "above_valence_band_eV": 6.64, "below_conduction_band_eV": 0.67}, {"charges": "-1/-2", "above_valence_band_eV": 7.05, "below_conduction_band_eV": 0.26}]}, "structure": {"cell": {"a": 5.617, "c": 13.954}, "sites": [["Al", "3a", 0, 0, 0], ["Al", "6c", 0, 0, 0.3675], ["Al", "9d", 0.5, 0, 0.5], ["O", "18h", 0.1579, 0.8421, 0.0826], ["N", "6c", 0, 0, 0.2376]], "relaxed_in": "r²SCAN", "starting_structure": "a calculated one from the Materials Project"}, "ground_state": {"method": "r²SCAN", "program": "our DFT code", "energy_above_hull_meV_per_atom": 57, "magnetic_order": "none"}, "notes_on_the_results": {"notes": ["VASP then ran DD-RSH-CAM on five of the defect's structures and on the perfect cell, with the atoms held. Those are the states that were stable in r²SCAN or might become so, and the hybrid hasn't tested any other charge. The valence-band top is the perfect cell's highest level, moved by r²SCAN's step from its k-point to the true top, and the gap of 7.3 eV is DD-RSH-CAM's by our DFT code. DD-RSH-CAM's share of exact exchange falls from 100% at short range to 30% at long range, which is the inverse of the crystal's electronic permittivity, and is half way between at 0.3 Å.", "As the Fermi level rises through the gap, the defect's charge goes from +2 to +1, then 0, then −1, then −2. (+2/+1) lies 3.19 eV above the valence-band top and 4.13 eV below the conduction-band bottom. (+1/0) lies 3.47 eV above the valence-band top and 3.84 eV below the conduction-band bottom. (0/−1) lies 6.64 eV above the valence-band top and 0.67 eV below the conduction-band bottom. (−1/−2) lies 7.05 eV above the valence-band top and 0.26 eV below the conduction-band bottom.", "Counting from the valence-band top, the study from r²SCAN's energies, in HSE06's gap of 5.9 eV, has (+2/+1) at 2.16 eV; (+1/0) at 2.59 eV; (0/−1) at 5.69 eV. That puts (+2/+1) 3.69 eV, (+1/0) 3.27 eV and (0/−1) 0.16 eV below HSE06's conduction-band bottom.", "At a charge of +2, its 4 nearest Al (at first 1.84 to 1.97 Å away) move by 0.2 to 0.7 Å outwards. At a charge of +1, with one unpaired electron and 50% of the atoms' spin on one Al and three N, its 4 nearest Al (at first 1.84 to 1.97 Å away) move about 0.1 Å outwards. At a charge of 0, its 4 nearest Al (at first 1.84 to 1.97 Å away) move by under 0.05 Å on average. At a charge of −1, with one unpaired electron and 45% of the atoms' spin on two Al, its 4 nearest Al (at first 1.84 to 1.97 Å away) move about 0.1 Å inwards. At a charge of −2, its 4 nearest Al (at first 1.84 to 1.97 Å away) move about 0.15 Å inwards.", "That near the conduction-band bottom, and at so high a charge, (−1/−2) may not lie in the gap at all, given the error of the correction for the cell's size.", "Another form of this crystal is 4 meV per atom lower, so this one may be unstable to a distortion that this supercell can't hold."]}, "run_times": {"this_property": ["Our DFT code, r²SCAN DFPT permittivity and Born charges with their ground state (14 atoms, 4×4×4 k-mesh, further k-points of its own for the field's response): 6 s on 16 vCPUs (AMD EPYC).", "Our DFT code, RPA@r²SCAN dielectric matrix at one q-point with its ground state (14 atoms, 4 k-points, 1,141 empty bands, 150 eV screening cutoff): 10 s on 16 vCPUs (AMD EPYC).", "Our DFT code, DD-RSH-CAM single point (14 atoms, 50 k-points): 15 s on 16 vCPUs (AMD EPYC).", "Our DFT code, r²SCAN single point (14 atoms, 4×4×4 k-mesh): 5 s on 4 vCPUs (AMD EPYC).", "Our DFT code, HSE06 single point (14 atoms, 50 k-points): 9 s on 16 vCPUs (AMD EPYC).", "Our DFT code, r²SCAN single point with band energies (14 atoms, 5×5×5 k-mesh, bands at 4 k-points): 9 s on 4 vCPUs (AMD EPYC).", "Our DFT code, r²SCAN DFPT Γ-point phonons, permittivity and Born charges with their ground state (14 atoms, 4×4×4 k-mesh, further k-points of its own for the field's response): 13 s on 16 vCPUs (AMD EPYC).", "pydefect, finite-size charge corrections, 17 runs: 2 to 6 s each on 4 vCPUs (AMD EPYC), summing to 50 s.", "Its runs, timed or not, include those on the perfect crystal, and the semilocal search for the defect's structures."]}}